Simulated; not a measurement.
{"series": "SH on the dangling bonds in a stack of HfO₂/SiO₂ on Si(001)", "what_changes": "the site", "about": "These values are gathered from the members' own records, and the series may have further members that aren't given here. A pair of members is compared in the methods that have both. The methods disagree on it if two put it in opposite orders, each by more than any stated margin, and it's otherwise too close to tell if one is within that margin. Signs are counted likewise. A percentage is null where the mean size is within the margin. Agreement between methods doesn't show that they're right.", "quantities": [{"quantity": "the binding energy against the free atoms or radicals, in eV, with the Fermi level at mid-gap in Si", "methods_and_checks": ["Plane-wave PAW DFT, with waves that fade out about a cutoff of 510 eV and end at 561, the one k-point (¼, ¼, ¼) and 0.01 eV of Gaussian smearing. The meta-GGA r²SCAN and the screened hybrid HSE06 each relaxed all the atoms, at a fixed lattice. The learned potential PET-MAD proposed the forms. Each defect is in its lowest held charge, and a group such as OH is whole unless a note says otherwise. A layer's band edges are calculated apart, in the same functional on a k-mesh, and lined up by the potential at its inner atoms. They are the bulk material's, and lack a thin layer's confinement, though a monolayer's are those of the lone sheet. A crystal's have r²SCAN's shift from spin–orbit coupling, which nothing else has, and a glass's lie in the tails of its bands. Against 10 measured activation energies of H₂'s reaction with dangling bonds and of the H's loss, with zero-point terms, HSE06 was 0.35 eV off on average (16% of their size). That missed our marks, but beat predicting no change between like cases. The others' mean misses were: HISS 0.36 eV (17%), r²SCAN 0.39 eV (18%). At the Si and Ge of a channel, its barriers counted from H₂ in the gas were on average 0.33 eV too low (21%), and its energies to free an H atom 0.48 eV too high (18%). Some of the measured barriers count from H₂ dissolved in the oxide, which could move that first error by 0.1 eV (6%) either way. Those are all in Si, SiGe, SiC or SiO₂, and no other material's, passivant's or step's energy was checked. r²SCAN's anharmonic X–H stretches were on average 2.6% from 12 measured ones, some of them on free surfaces. That failed our check, as it did no better between like cases than predicting no change. Against 10 measured levels of dangling bonds at Si and SiC under SiO₂, HSE06 was 0.58 eV off on average (28% of the gap). That failed our check, as it did no better between like cases than predicting no change. On Si its +1/0 levels were on average 0.31 eV too low (28%), and its 0/−1 levels 0.13 eV too high (12%). On SiC those of a C adatom over a second-layer C, which may not be the measured centre, were 2.01 eV too high (62%). Against 46 measured levels of main-group defects in bulk crystals, placed in the middle of such stacks' channels, HSE06 gave a value for 43, and was 0.13 eV off on average (7% of the gap). That missed our marks, but beat predicting no change between like cases. Against 24 measured levels of transition metals placed likewise, HSE06 was 0.18 eV off on average (13% of the gap). That passed our check. Against 9 measured levels in insulators, which are less surely assigned, HSE06 gave a value for 7, and was 0.54 eV off on average (8% of the insulator's calculated gap), mostly too low. That missed our marks, but beat predicting no change between like cases. Against 36 measured valence offsets at insulators, HSE06 was 0.73 eV off on average (36% of their size), mostly too low. That missed our marks, but beat predicting no change between like cases. HSE06's isotropic hyperfine couplings were a median of 22% from 9 measured ones. That missed our marks, but beat predicting no change between like cases. For HfO₂/SiO₂ on Si(001), the HSE06 barrier for holes from Si into amorphous SiO₂, as a mean over its interfaces, is 0.61 eV (14%) under the median of 4 laboratories' measurements. For HfO₂/SiO₂ on Si(001), the HSE06 barrier for holes from amorphous HfO₂ into amorphous SiO₂, as a mean over its interfaces, is 0.54 eV (53%) under the median of 2 laboratories' measurements. For HfO₂/SiO₂ on Si(001), the HSE06 barrier for electrons from the valence edge of Si into amorphous SiO₂, as a mean over its interfaces, is 0.63 eV (15%) under the median of 2 laboratories' measurements. "], "members": [{"member": "a dangling bond on Si, backed by two Si and one O, at H102, 0.6 Å into the Si from interface 1, the upper (001) face of Si under SiO₂", "note": "The stack was built round an H atom at this site, so a larger passivant may have less room than one that was there as the insulator grew.", "HSE06": 2.79, "HISS": 2.85, "r²SCAN": 2.93}, {"member": "a dangling bond on Si, backed by two Si and one O, at H114, 0.5 Å into the Si from interface 4, the lower (001) face of Si under SiO₂", "note": "The stack was built round an H atom at this site, so a larger passivant may have less room than one that was there as the insulator grew.", "HSE06": 3.43, "HISS": 3.49, "r²SCAN": 3.56}], "agreement": {"margin": 0.05, "all methods": {"on_each_member's_sign": {"agree": 2, "disagree": 0}, "on_each_pair's_order": {"agree": 1, "disagree": 0}}, "HISS against HSE06": {"on_each_member's_sign": {"agree": 2, "disagree": 0}, "on_each_pair's_order": {"agree": 1, "disagree": 0}, "mean_difference": 0.06, "mean_absolute_difference_as_percent_of_the_mean_size": 1.9, "mean_absolute_difference_in_changes_between_members_as_percent_of_their_mean_size": 0.0}, "r²SCAN against HSE06": {"on_each_member's_sign": {"agree": 2, "disagree": 0}, "on_each_pair's_order": {"agree": 1, "disagree": 0}, "mean_difference": 0.135, "mean_absolute_difference_as_percent_of_the_mean_size": 4.3, "mean_absolute_difference_in_changes_between_members_as_percent_of_their_mean_size": 1.6}}}, {"quantity": "the energy that passivation takes up, in eV, with atoms exchanged with their elements and the Fermi level at mid-gap in Si", "methods_and_checks": ["Plane-wave PAW DFT, with waves that fade out about a cutoff of 510 eV and end at 561, the one k-point (¼, ¼, ¼) and 0.01 eV of Gaussian smearing. The meta-GGA r²SCAN and the screened hybrid HSE06 each relaxed all the atoms, at a fixed lattice. The learned potential PET-MAD proposed the forms. Each defect is in its lowest held charge, and a group such as OH is whole unless a note says otherwise. A layer's band edges are calculated apart, in the same functional on a k-mesh, and lined up by the potential at its inner atoms. They are the bulk material's, and lack a thin layer's confinement, though a monolayer's are those of the lone sheet. A crystal's have r²SCAN's shift from spin–orbit coupling, which nothing else has, and a glass's lie in the tails of its bands. Against 10 measured activation energies of H₂'s reaction with dangling bonds and of the H's loss, with zero-point terms, HSE06 was 0.35 eV off on average (16% of their size). That missed our marks, but beat predicting no change between like cases. The others' mean misses were: HISS 0.36 eV (17%), r²SCAN 0.39 eV (18%). At the Si and Ge of a channel, its barriers counted from H₂ in the gas were on average 0.33 eV too low (21%), and its energies to free an H atom 0.48 eV too high (18%). Some of the measured barriers count from H₂ dissolved in the oxide, which could move that first error by 0.1 eV (6%) either way. Those are all in Si, SiGe, SiC or SiO₂, and no other material's, passivant's or step's energy was checked. r²SCAN's anharmonic X–H stretches were on average 2.6% from 12 measured ones, some of them on free surfaces. That failed our check, as it did no better between like cases than predicting no change. Against 10 measured levels of dangling bonds at Si and SiC under SiO₂, HSE06 was 0.58 eV off on average (28% of the gap). That failed our check, as it did no better between like cases than predicting no change. On Si its +1/0 levels were on average 0.31 eV too low (28%), and its 0/−1 levels 0.13 eV too high (12%). On SiC those of a C adatom over a second-layer C, which may not be the measured centre, were 2.01 eV too high (62%). Against 46 measured levels of main-group defects in bulk crystals, placed in the middle of such stacks' channels, HSE06 gave a value for 43, and was 0.13 eV off on average (7% of the gap). That missed our marks, but beat predicting no change between like cases. Against 24 measured levels of transition metals placed likewise, HSE06 was 0.18 eV off on average (13% of the gap). That passed our check. Against 9 measured levels in insulators, which are less surely assigned, HSE06 gave a value for 7, and was 0.54 eV off on average (8% of the insulator's calculated gap), mostly too low. That missed our marks, but beat predicting no change between like cases. Against 36 measured valence offsets at insulators, HSE06 was 0.73 eV off on average (36% of their size), mostly too low. That missed our marks, but beat predicting no change between like cases. HSE06's isotropic hyperfine couplings were a median of 22% from 9 measured ones. That missed our marks, but beat predicting no change between like cases. For HfO₂/SiO₂ on Si(001), the HSE06 barrier for holes from Si into amorphous SiO₂, as a mean over its interfaces, is 0.61 eV (14%) under the median of 4 laboratories' measurements. For HfO₂/SiO₂ on Si(001), the HSE06 barrier for holes from amorphous HfO₂ into amorphous SiO₂, as a mean over its interfaces, is 0.54 eV (53%) under the median of 2 laboratories' measurements. For HfO₂/SiO₂ on Si(001), the HSE06 barrier for electrons from the valence edge of Si into amorphous SiO₂, as a mean over its interfaces, is 0.63 eV (15%) under the median of 2 laboratories' measurements. "], "members": [{"member": "a dangling bond on Si, backed by two Si and one O, at H102, 0.6 Å into the Si from interface 1, the upper (001) face of Si under SiO₂", "note": "The stack was built round an H atom at this site, so a larger passivant may have less room than one that was there as the insulator grew.", "HSE06": -1.44, "HISS": -1.61, "r²SCAN": -1.49}, {"member": "a dangling bond on Si, backed by two Si and one O, at H114, 0.5 Å into the Si from interface 4, the lower (001) face of Si under SiO₂", "note": "The stack was built round an H atom at this site, so a larger passivant may have less room than one that was there as the insulator grew.", "HSE06": -2.08, "HISS": -2.25, "r²SCAN": -2.12}], "agreement": {"margin": 0.05, "all methods": {"on_each_member's_sign": {"agree": 2, "disagree": 0}, "on_each_pair's_order": {"agree": 1, "disagree": 0}}, "HISS against HSE06": {"on_each_member's_sign": {"agree": 2, "disagree": 0}, "on_each_pair's_order": {"agree": 1, "disagree": 0}, "mean_difference": -0.17, "mean_absolute_difference_as_percent_of_the_mean_size": 9.7, "mean_absolute_difference_in_changes_between_members_as_percent_of_their_mean_size": 0.0}, "r²SCAN against HSE06": {"on_each_member's_sign": {"agree": 2, "disagree": 0}, "on_each_pair's_order": {"agree": 1, "disagree": 0}, "mean_difference": -0.045, "mean_absolute_difference_as_percent_of_the_mean_size": 2.6, "mean_absolute_difference_in_changes_between_members_as_percent_of_their_mean_size": 1.6}}}]}